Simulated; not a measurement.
{"formula": "CeTaO4Br", "space_group": "C2/m", "property": "refractive index and optical absorption", "method": {"name": "r²SCAN by independent particles, moved to HSE06's gap, without excitons, local fields, phonons or spin–orbit coupling", "program": "dft", "known_error": "In our tests on 54 crystals with direct gaps over 1.2 eV, it missed the refractive index measured below the gap by 3% on average, while Abbe numbers were about a quarter too high, and absorption near the edge was often only half the measured."}, "notes": ["The onsets share the error of HSE06's gap. In our three tests on gaps that end in an empty f level, HSE06 without spin–orbit coupling lay 0 to 1.1 eV above the measured optical gap.", "Coordinates of k are in the reciprocal axes of the conventional cell.", "The remaining notes are on the crystal's structure and ground state.", "With spin–orbit coupling a gap in r²SCAN is usually too narrow, so it needn't be nearer the real one than the gap without."], "caution": "Some of these results are doubtful; see the notes after them.", "values": {"refractive_index_at_long_wavelengths": 2.22, "electronic_permittivity": 4.91, "refractive_index_at_589_nm": 2.62, "refractive_index_at_589_nm_by_polarisation": {"along b": 2.21, "at 45° from c": 2.35, "at 25° from a": 3.21}, "birefringence_at_long_wavelengths": 0.263, "birefringence_at_589_nm": 1.007, "abbe_number": null, "onset_of_direct_absorption_at_1_per_μm_eV": 1.87, "onset_above_band_gap_eV": 0.17, "onset_of_direct_absorption_at_10_per_μm_eV": 2.1, "direct_absorption_at_589_nm_per_μm": 10, "efficiency_of_an_ideal_solar_cell_0.5_μm_thick_by_direct_absorption_percent": 23.6}, "structure": {"cell": {"a": 11.017, "b": 7.24, "c": 6.875, "beta": 110.42}, "sites": [["Ce", "4i", 0.2405, 0, 0.1387], ["Ta", "4i", 0.3734, 0, 0.762], ["O", "4i", 0.3245, 0, 0.4779], ["O", "4i", 0.4445, 0, 0.1419], ["O", "8j", 0.2123, 0.3025, 0.1683], ["Br", "4i", -0.0004, 0, 0.7503]], "relaxed_in": "r²SCAN", "starting_structure": "a calculated one from the Alexandria database"}, "ground_state": {"method": "r²SCAN", "program": "dft", "energy_above_hull_meV_per_atom": 89, "magnetic_order": "none"}, "notes_on_the_results": {"notes": ["Every transition is moved up by 0.93 eV, which makes the least direct gap 1.75 eV, as in HSE06. The band gap in HSE06 is 1.70 eV, and without phonons nothing is absorbed between the two.", "The transition across r²SCAN's least direct gap, at the zone-boundary point k = (1, 0, 0), is forbidden or nearly so: its Kane energy 2|p|²/m is under 0.01 eV. No transition at that point up to 3.0 eV higher has a mean Kane energy of 1 eV.", "Some polarisation reaches 1 per μm at 1.85 eV, and at 2.47 eV all of them do, a spread of 0.62 eV. The first polarisation lies nearly perpendicular to the bc plane and the last along b, 90° apart.", "Up to 9 eV, the mean ε₂, smoothed by 0.1 eV, has peaks of 2.3 at 2.2 eV, 3.9 at 3.5 eV and 4.3 at 7.8 eV.", "Light of 589 nm lies above the direct gap, so the index there is the real part of a complex one, which we haven't tested and which can change fast with the wavelength. The mean index doesn't rise from 656 nm to 486, where it is 2.64 and 2.40, so it has no Abbe number.", "Sunlight (AM1.5G) offers 22.5 mA/cm² above the band gap of 1.70 eV, of which a film 500 nm thick on a mirror, with no reflection at its front, absorbs 18.4 by direct transitions. With only the radiative loss of a perfect absorber with that gap, a film's efficiency would be 23.6%. That is as uncertain as the absorption near the edge.", "The shift exceeds the gap that it corrects, so the strength of the absorption near the edge is uncertain. r²SCAN misplaces the f levels of Ce, so the transitions from or to them are unreliable.", "Spin–orbit coupling, which is left out, narrows the least direct gap by 0.10 eV, and may move the onsets by as much.", "The remaining notes are on the crystal's structure and ground state.", "At its size, the gap in r²SCAN is typically 20 to 40% too narrow, by our tests, and can be under half the real one."]}, "run_times": {"this_property": ["HSE06 single point with band energies (14 atoms, 60 k-points, bands at 3 k-points): 2.4 min on 16 vCPUs (Intel Xeon).", "r²SCAN single point with independent-particle optics (14 atoms, 144 k-points, 36-point k-mesh for the optics, 141 bands, k·p interpolation between the k-points): 45 s on 4 vCPUs (AMD EPYC).", "r²SCAN single point with independent-particle optics (14 atoms, 144 k-points, 1 k-point for the optics, 54 empty bands): 24 s on 4 vCPUs (AMD EPYC).", "Together these used 42 vCPU-minutes."]}}